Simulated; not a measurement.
{"formula": "SnS2", "space_group": "P-3m1", "property": "relaxed structure and ground state", "method": {"name": "MS2", "program": "VASP 6.6.1", "in_general": "The crystal is relaxed with density functional theory in VASP, a plane-wave PAW code, using MS2, a meta-GGA functional, with spin. DFT starts from a learned potential's guess (PET-MAD or PET-OMat) where that lies near the starting structure, and from the starting structure too where the guess goes far. A few collinear magnetic orders are tried wherever a moment survives, and the relaxation keeps the starting symmetry unless such an order lowers it. All this is at 0 K, for perfectly ordered crystals, without zero-point energy, spin–orbit coupling, a Hubbard U or long-range dispersion forces. VASP gives the energies, forces and stresses, and our own optimiser moves the atoms and the cell, with the stress corrected for the finite cutoff. In our tests, runs on one structure settled in states up to 0.17 eV per atom apart, and volumes were up to 8% too small."}, "structure": {"cell": {"a": 3.658, "c": 6.545}, "sites": [["Sn", "1a", 0, 0, 0], ["S", "2d", "1/3", "2/3", 0.2234]], "relaxed_in": "MS2", "starting_structure": "a measured one from the Crystallography Open Database", "before_relaxation": {"space_group": "P-3m1", "cell": {"a": 3.646, "c": 5.893}, "sites": [["Sn", "1a", 0, 0, 0], ["S", "2d", "1/3", "2/3", 0.2473]]}}, "values": {"volume_Å3_per_atom": 25.28, "density_g_per_cm3": 4.0, "formation_energy_eV_per_atom": -0.487, "band_gap_eV": 1.99, "least_direct_gap_eV": 2.27, "magnetic_order": "none"}, "measured": ["Measured at 294 K: a = 3.646 Å and c = 5.893 Å (Dalton transactions, 2016; COD 7038079). The relaxed volume is 11.8% larger. In the measured cell, the relaxed fractional coordinates put every atom within 0.15 Å of its measured place."], "notes_on_the_results": {"notes": ["Relaxed SnS₂: space group P-3m1, 3 atoms in the primitive cell, 25.28 Å³ per atom, 4.00 g/cm³", "Neighbours: Sn has 6 S at 2.57 Å [SnS₆ octahedron]. S has 3 Sn at 2.57 Å. The shortest Sn–Sn distance is 3.66 Å.", "The strongest bonds, judged by their lengths, form layers, and the shortest contact between those is S–S at 4.19 Å.", "Formation energy: −0.487 eV per atom, from white Sn (space group I4_1/amd; MS2 puts this form 43 meV per atom lower than grey Sn) and orthorhombic S₈ (space group Fddd).", "Magnetism: no moments survive from a start with parallel spins.", "Band gap (MS2): 1.99 eV, indirect, from a point near k = (0.15, 0, 0.14) to a point near k = (0, 0.49, 0.4). The least direct gap is 2.27 eV, at a point near k = (0, 0.48, 0.24). Here k is in the reciprocal axes of the conventional cell."]}, "run_times": {"this_calculation": ["The learned potential PET-MAD, first guess at the structure, which DFT may not use (3 atoms): 9 s on 4 vCPUs (Intel Xeon).", "VASP, MS2 single point (3 atoms, 75 k-points, spin-polarised, light settings): 26 s on 4 vCPUs (Intel Xeon).", "The learned potential PET-OMat, finite-difference Hessian to precondition DFT's relaxation, 3 runs (3 atoms): 8 to 13 s each on 4 vCPUs, summing to 31 s.", "VASP, MS2 relaxation, 3 runs (3 atoms): from 2.0 min (75 k-points, 3 steps) to 3.6 min (320 k-points, 3 steps) on 4 vCPUs, summing to 8.5 min.", "VASP, MS2 single point with band energies (3 atoms, 196 k-points, bands at 180 k-points): 3.5 min on 4 vCPUs (AMD EPYC).", "Together these used 52 vCPU-minutes."]}}